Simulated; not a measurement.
{"series": "Loss of X from Ta(NEt)X3 as a radical, in the gas", "what_changes": "the ligand X", "about": "These values are gathered from the members' own records, and the series may have further members that aren't given here. A pair of members is compared in the methods that have both. The methods disagree on it if two put it in opposite orders, each by more than any stated margin, and it's otherwise too close to tell if one is within that margin. Signs are counted likewise. A percentage is null where the mean size is within the margin. Agreement between methods doesn't show that they're right.", "quantities": [{"quantity": "the reaction's enthalpy at 298 K, in kJ/mol", "methods_and_checks": ["Single points, in Gaussian bases, on PBE0-D3(BJ) structures, with shared vibrational and spin–orbit terms. CCSD(T) is in a triple-zeta basis, with MP2's correction to quadruple zeta. A member may never have been made. The check that follows covers only the members that are marked as within it. On 30 measured transition metals' bond enthalpies (nearly all to F, Cl or methyl, and none of them to Zr or Hf), ωB97M-V is off by a mean of 18 kJ/mol (4.8%), and passes the marks that were set beforehand."], "members": [{"member": "Ta(NEt)H3 (X = H)", "ωB97M-V": 335.9, "PBE0-D3(BJ)": 323.5, "r²SCAN-D4": 327.0, "ωB97M(2)": 337.7, "CCSD(T)": 337.7}, {"member": "Ta(NEt)Me3 (X = Me)", "note": "It's within the check.", "ωB97M-V": 341.3, "PBE0-D3(BJ)": 332.6, "r²SCAN-D4": 320.4, "ωB97M(2)": 342.9, "CCSD(T)": 336.4}, {"member": "Ta(NEt)Et3 (X = Et)", "note": "It's within the check.", "ωB97M-V": 309.5, "PBE0-D3(BJ)": 299.7, "r²SCAN-D4": 284.1, "ωB97M(2)": 311.3, "CCSD(T)": 308.0}, {"member": "Ta(NEt)F3 (X = F)", "note": "It's within the check.", "ωB97M-V": 621.2, "PBE0-D3(BJ)": 610.7, "r²SCAN-D4": 625.6, "ωB97M(2)": 619.5, "CCSD(T)": 623.9}, {"member": "Ta(NEt)Cl3 (X = Cl)", "note": "It's within the check.", "ωB97M-V": 470.7, "PBE0-D3(BJ)": 472.4, "r²SCAN-D4": 478.5, "ωB97M(2)": 475.1, "CCSD(T)": 468.9}, {"member": "Ta(NEt)Br3 (X = Br)", "note": "It's within the check.", "ωB97M-V": 393.1, "PBE0-D3(BJ)": 406.2, "r²SCAN-D4": 411.3, "ωB97M(2)": 412.8, "CCSD(T)": 407.8}, {"member": "Ta(NEt)I3 (X = I)", "note": "It's within the check.", "ωB97M-V": 313.0, "PBE0-D3(BJ)": 332.4, "r²SCAN-D4": 330.4, "ωB97M(2)": 341.2, "CCSD(T)": 335.3}, {"member": "Ta(NEt)(NH2)3 (X = NH2, amido)", "ωB97M-V": 426.0, "PBE0-D3(BJ)": 416.6, "r²SCAN-D4": 410.2, "ωB97M(2)": 430.0, "CCSD(T)": 422.9}, {"member": "Ta(NEt)(NEtMe)3 (X = NEtMe, ethylmethylamido)", "ωB97M-V": 379.3, "PBE0-D3(BJ)": 368.1, "r²SCAN-D4": 354.0, "ωB97M(2)": 389.2}, {"member": "Ta(NEt)(NEt2)3 (X = NEt2, diethylamido)", "ωB97M-V": 380.5, "PBE0-D3(BJ)": 368.6, "r²SCAN-D4": 353.1, "ωB97M(2)": 390.4}, {"member": "Ta(NEt)(OH)3 (X = OH, hydroxo)", "ωB97M-V": 518.9, "PBE0-D3(BJ)": 510.1, "r²SCAN-D4": 515.1, "ωB97M(2)": 522.3, "CCSD(T)": 521.7}, {"member": "Ta(NEt)(OMe)3 (X = OMe, methoxo)", "ωB97M-V": 462.9, "PBE0-D3(BJ)": 450.9, "r²SCAN-D4": 451.1, "ωB97M(2)": 471.3, "CCSD(T)": 475.6}, {"member": "Ta(NEt)(OEt)3 (X = OEt, ethoxo)", "ωB97M-V": 465.5, "PBE0-D3(BJ)": 452.9, "r²SCAN-D4": 452.2, "ωB97M(2)": 474.5, "CCSD(T)": 479.8}, {"member": "Ta(NEt)(OiPr)3 (X = OiPr, isopropoxo)", "ωB97M-V": 483.1, "PBE0-D3(BJ)": 470.1, "r²SCAN-D4": 468.1, "ωB97M(2)": 489.7, "CCSD(T)": 494.4}, {"member": "Ta(NEt)(OtBu)3 (X = OtBu, tert-butoxo)", "ωB97M-V": 487.4, "PBE0-D3(BJ)": 473.7, "r²SCAN-D4": 471.4, "ωB97M(2)": 494.1}], "agreement": {"margin": 4.0, "all methods": {"on_each_member's_sign": {"agree": 15, "disagree": 0}, "on_each_pair's_order": {"agree": 93, "disagree": 7, "too_close_to_tell": 5}}, "PBE0-D3(BJ) against ωB97M-V": {"on_each_member's_sign": {"agree": 15, "disagree": 0}, "on_each_pair's_order": {"agree": 97, "disagree": 1, "too_close_to_tell": 7}, "mean_difference": -6.65, "mean_absolute_difference_as_percent_of_the_mean_size": 2.6, "mean_absolute_difference_in_changes_between_members_as_percent_of_their_mean_size": 9.3}, "r²SCAN-D4 against ωB97M-V": {"on_each_member's_sign": {"agree": 15, "disagree": 0}, "on_each_pair's_order": {"agree": 95, "disagree": 4, "too_close_to_tell": 6}, "mean_difference": -9.05, "mean_absolute_difference_as_percent_of_the_mean_size": 3.6, "mean_absolute_difference_in_changes_between_members_as_percent_of_their_mean_size": 17.1}, "ωB97M(2) against ωB97M-V": {"on_each_member's_sign": {"agree": 15, "disagree": 0}, "on_each_pair's_order": {"agree": 98, "disagree": 0, "too_close_to_tell": 7}, "mean_difference": 7.58, "mean_absolute_difference_as_percent_of_the_mean_size": 1.8, "mean_absolute_difference_in_changes_between_members_as_percent_of_their_mean_size": 8.0}, "CCSD(T) against ωB97M-V": {"on_each_member's_sign": {"agree": 12, "disagree": 0}, "on_each_pair's_order": {"agree": 59, "disagree": 2, "too_close_to_tell": 5}, "mean_difference": 5.94, "mean_absolute_difference_as_percent_of_the_mean_size": 1.8, "mean_absolute_difference_in_changes_between_members_as_percent_of_their_mean_size": 9.3}}}, {"quantity": "the length of the bond that breaks, in Å", "methods_and_checks": ["Relaxed in PBE0-D3(BJ), in the DFT code. On 33 measured gas-phase bond lengths, PBE0-D3(BJ) is off by a mean of 0.009 Å (0.5%), and passes the marks that were set beforehand."], "members": [{"member": "Ta(NEt)H3 (X = H)", "PBE0-D3(BJ)": 1.781}, {"member": "Ta(NEt)Me3 (X = Me)", "PBE0-D3(BJ)": 2.153}, {"member": "Ta(NEt)Et3 (X = Et)", "PBE0-D3(BJ)": 2.158}, {"member": "Ta(NEt)F3 (X = F)", "PBE0-D3(BJ)": 1.872}, {"member": "Ta(NEt)Cl3 (X = Cl)", "PBE0-D3(BJ)": 2.285}, {"member": "Ta(NEt)Br3 (X = Br)", "PBE0-D3(BJ)": 2.432}, {"member": "Ta(NEt)I3 (X = I)", "PBE0-D3(BJ)": 2.642}, {"member": "Ta(NEt)(NH2)3 (X = NH2, amido)", "PBE0-D3(BJ)": 1.991}, {"member": "Ta(NEt)(NEtMe)3 (X = NEtMe, ethylmethylamido)", "PBE0-D3(BJ)": 1.997}, {"member": "Ta(NEt)(NEt2)3 (X = NEt2, diethylamido)", "PBE0-D3(BJ)": 2.002}, {"member": "Ta(NEt)(OH)3 (X = OH, hydroxo)", "PBE0-D3(BJ)": 1.91}, {"member": "Ta(NEt)(OMe)3 (X = OMe, methoxo)", "PBE0-D3(BJ)": 1.895}, {"member": "Ta(NEt)(OEt)3 (X = OEt, ethoxo)", "PBE0-D3(BJ)": 1.898}, {"member": "Ta(NEt)(OiPr)3 (X = OiPr, isopropoxo)", "PBE0-D3(BJ)": 1.897}, {"member": "Ta(NEt)(OtBu)3 (X = OtBu, tert-butoxo)", "PBE0-D3(BJ)": 1.895}]}]}